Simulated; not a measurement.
{"formula": "LaSc5Zn6", "space_group": "Immm", "property": "a calculation that gave no result", "of": {"calculation": "magnetocrystalline anisotropy", "settings": {"functional": "r2SCAN", "self-consistent": false}}, "method": {"name": "magnetocrystalline anisotropy, for the crystal as relaxed in r²SCAN", "program": "dft"}, "caution": "The crystal's structure or ground state is in some doubt; see the notes after the results.", "structure": {"cell": {"a": 4.807, "b": 6.848, "c": 14.421}, "sites": [["La", "2a", 0, 0, 0], ["Sc", "2d", 0.5, 0, 0.5], ["Sc", "4i", 0, 0, 0.3295], ["Sc", "4j", 0.5, 0, 0.1608], ["Zn", "4h", 0, 0.2136, 0.5], ["Zn", "8l", 0, 0.2717, 0.1752]], "relaxed_in": "r²SCAN", "starting_structure": "a calculated one from the Alexandria database"}, "ground_state": {"method": "r²SCAN", "program": "dft", "energy_above_hull_meV_per_atom": 52, "magnetic_order": "ferromagnetic", "kind_of_order_is_decided_in_this_method": false}, "notes_on_the_results": {"notes": ["The anisotropy is not settled, since the spins' response to spin–orbit coupling could not be solved.", "The remaining notes are on the crystal's structure and ground state.", "The magnetic order is undecided, since the lowest states are too close to rank with confidence. DFT often gives a metal weak moments that the real one lacks, so this one's may not be real."]}, "run_times": {"this_calculation": ["r²SCAN single point with force-theorem magnetic anisotropy, stopped by an error (12 atoms, 243 k-points, spin-polarised): 56 s on 16 vCPUs (AMD EPYC)."]}}